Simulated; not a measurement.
{"formula": "Ba2FeRhO6", "space_group": "Fm-3m", "property": "orbital make-up of the electronic states", "method": {"name": "r²SCAN+U (U = 2.5 eV on Fe), with Löwdin's projections of the states", "program": "our DFT code", "known_error": "In our tests on eleven compounds of Cr to Ni, VASP's U, which acts on other orbitals than our DFT code's, gave the d states 1 to 9 points more of the valence edge, in one made the lowest empty state another band's, and moved the d states' centre up by up to 0.4 eV and the anion's p down by up to 0.6 in the five where those were compared, while another choice of orbitals often changes a share by 10 to 60% of itself."}, "notes": ["Our DFT code projects the states on free atoms' orbitals, made orthogonal by Löwdin's method, and our own script averages over energy, so counts and shares are approximate.", "A shell's centre is the mean energy of the middle 80% of its filled states, over all its element's atoms, and its marks are the means around their 10% and 90% points. Its count includes its share of the bonds, so a formally empty shell has one too.", "What a shell has below the lowest energy that is counted, as in the 2s bands of N, O and F, is left out, so its count can be short.", "Energies are from the Fermi level, and states are counted down to −12 eV, or −17 for Ba 5p. A shell may have gaps between its marks, so its centre is a mean and needn't be a level. Weight in a distant band can pull a mark far out, and the centre too.", "The U lowers the filled states of the shell that it acts on and raises the empty ones, so these figures depend on its size.", "Densities of states are of both spins, and are converged to about 5%, except beside narrow peaks and in dips. Those at the Fermi level are averaged over about 0.1 eV, so beside a steep edge they take in its tail.", "The rest of the states lies in shells that aren't named, such as most elements' outer s, or in no orbital, as between the atoms. Most metals' empty p shells aren't projected on, so their neighbours' counts and shares take in part of that weight.", "The empty d shell of Ba is projected on for the shares, and not for the counts.", "The d shell of Ba is wide enough to take in part of the neighbours' states, so its weight at the Fermi level can be too high.", "These states are calculated without spin–orbit coupling, which would split Ba 5p.", "The remaining notes are on the crystal's structure and ground state.", "r²SCAN+U can choose the wrong magnetic order, or give one to a crystal that really has none."], "caution": "The crystal's structure or ground state is in some doubt; see the notes after the results.", "structure": {"cell": {"a": 8.019}, "sites": [["Ba", "8c", 0.25, 0.25, 0.25], ["Fe", "4a", 0, 0, 0], ["Rh", "4b", 0.5, 0.5, 0.5], ["O", "24e", 0.2531, 0, 0]], "relaxed_in": "r²SCAN+U (U = 2.5 eV on Fe)", "starting_structure": "a calculated one from the Alexandria database"}, "values": {"filled_shells": {"Ba 5p": {"electrons_per_atom": 5.9, "centre_eV": -10.78, "lower_mark_eV": -11.2, "upper_mark_eV": -9.0}, "Fe 3d": {"electrons_per_atom": 5.7, "centre_eV": -6.09, "lower_mark_eV": -7.5, "upper_mark_eV": -2.2}, "Rh 4d": {"electrons_per_atom": 6.8, "centre_eV": -4.24, "lower_mark_eV": -6.4, "upper_mark_eV": -0.7}, "O 2p": {"electrons_per_atom": 5.1, "centre_eV": -2.81, "lower_mark_eV": -6.0, "upper_mark_eV": -1.0}}, "states_at_the_fermi_level_per_eV_per_atom": 0.29, "mean_states_per_eV_per_atom_in_ranges_from_the_fermi_level": {"−1.5 to 0 eV": 0.6, "−0.3 to 0 eV": 0.21, "0 to 0.3 eV": 0.36, "0 to 1.5 eV": 0.15}, "shares_at_the_fermi_level_percent": {"O 2p": 45, "Rh 4d": 44, "Fe 3d": 5, "Ba 5d": 3, "the rest": 3}, "states_at_the_fermi_level_per_eV_per_atom_of_its_element": {"Ba 5d": 0.047, "Fe 3d": 0.13, "Rh 4d": 1.25, "O 2p": 0.21}}, "ground_state": {"method": "r²SCAN+U", "program": "our DFT code", "energy_above_hull_meV_per_atom": 9, "magnetic_order": "ferromagnetic"}, "notes_on_the_results": {"notes": ["Within 1.5 eV of the Fermi level the density of states, per eV and atom and averaged over about 0.1 eV, is highest (1.11) at the lower end of that range. Unaveraged, it is under 0.002, as in a gap or a very light band, from about +0.63 to +1.18 eV.", "The remaining notes are on the crystal's structure and ground state.", "The Rh ions lie on a symmetry axis and, by a rough count from the net moment, may have their d level partly filled. Uniform strains that split it led to no clearly lower state, but no run started from a Jahn–Teller distortion that alternates from ion to ion. So r²SCAN+U could have missed a gap that needs such a distortion, or an order of the orbitals or charges.", "The electrons with a U may settle in several states, and this is the lowest that a search found in this cell.", "The crystal comes out as a metal with its U, which suits insulators: a U favours moments, and an order of charges or orbitals that would open a gap can be missed.", "The ground state leaves out spin–orbit coupling, which is strong on Rh, and can change or remove the moments, and with them the order and any gap."]}, "run_times": {"this_property": ["Our DFT code, r²SCAN+U single point with density of states, 2 runs (10 atoms, 8×8×8 k-mesh, 14×14×14 k-mesh for the density of states, spin-polarised): 19 to 21 s each on 16 vCPUs (AMD EPYC).", "Of these, the runs added for the analysis of the shells (methods run: r²SCAN+U) used 5.1 vCPU-minutes.", "Of these, the runs added for the analysis of the Fermi level (methods run: r²SCAN+U) used 5.6 vCPU-minutes.", "A calculation may also rest on runs that weren't added for it."]}}